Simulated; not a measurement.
{"formula": "MoAl12", "space_group": "Im-3", "property": "pair of antisites", "of": {"defect": "Al and Mo on each other's sites", "charge": 0}, "method": {"name": "r²SCAN supercell, relaxed in a fixed cell", "program": "dft", "known_error": "It wasn't checked against measurement; in seven tests a larger cell changed it by up to 0.34 eV, and may change it by more where the two atoms aren't neighbours or leave their sites."}, "notes": ["Two nearby atoms of unlike elements, from among Al and Mo, were exchanged in a supercell of 52 atoms that repeats every 10.7 Å, and all atoms were relaxed in the fixed cell."], "values": {"energy_to_exchange_two_nearby_atoms_eV": 1.82}, "structure": {"cell": {"a": 7.536}, "sites": [["Mo", "2a", 0, 0, 0], ["Al", "24g", 0, 0.1868, 0.3073]], "relaxed_in": "r²SCAN", "starting_structure": "a calculated one from the Materials Project"}, "ground_state": {"method": "r²SCAN", "program": "dft", "energy_above_hull_meV_per_atom": 15, "magnetic_order": "none"}, "notes_on_the_results": {"notes": ["The pair is Al–Mo (2.71 Å), whose exchange takes 1.82 eV.", "The mean distance to the atoms that were nearest to each site goes from 2.81 to 2.75 Å with Mo on Al's site (11 Al, which end at 2.62 to 2.98 Å) and from 2.71 to 2.76 Å with Al on Mo's site (1 Mo and 11 Al, which end at 2.62 to 2.81 Å).", "A learned potential (PET-OMat) gave DFT its first guess, and found no other low minimum by pushing the atoms around this pair, leaving aside any in which it goes back."]}, "run_times": {"this_property": ["The learned potential PET-OMat, relaxations of a supercell with an antisite pair (52 atoms, 1 defect position): 32 s on 16 vCPUs (AMD EPYC).", "r²SCAN relaxation in a fixed cell, 2 runs (52 atoms, 16 k-points): 19 s (4 steps) and 21 s (6 steps) on 16 vCPUs (AMD EPYC).", "r²SCAN single point, 3 runs (52 atoms): from 28 s (16 k-points, spin-polarised) to 1.8 min (6×6×6 k-mesh) on 16 vCPUs (AMD EPYC), summing to 2.9 min.", "r²SCAN single point, 2 runs (13 atoms): 4 s (4×4×4 k-mesh) and 10 s (864 k-points) on 4 vCPUs (AMD EPYC).", "Together these used 66 vCPU-minutes.", "Its runs, timed or not, include those on the perfect crystal."]}}